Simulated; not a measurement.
{"material": "amorphous SiO₂/largely crystalline HfO₂ with an oxide layer of 75% P and 25% Nb", "family": "dipole layers between amorphous silica and largely crystalline hafnia", "design": {"dopant": "Nb", "codopant": "P", "share": 75}, "added_cations_1e14_per_cm2": {"Nb": 1.81, "P": 5.44}, "method": "Learned potentials made this structure. NEP89 quenched the two films, and PET-MAD relaxed them, and then, with every mass set to 25 u, melted the middle of the stack at 5000 K, held it at 3200 K for 4.5 ps, cooled it to 1400 K in 9 ps and then to 100 K, and relaxed it. r²SCAN at 500 eV (PAW, Γ point, dipole correction) then relaxed it for up to 12 steps, towards 0.12 eV/Å. Atoms tagged 0 stayed where the potentials put them, and those tagged 2 moved as one body. The undoped stacks' and crystalline oxides' values were calculated beforehand in the DFT code, with the same PAW files. A threshold shift is the vacuum step of a blank, which is the same stack with a layer of HfO₂, less this stack's. Each film's order is measured by the strongest Bragg peak of its outermost 12 cations, which is 1 in a perfect crystal. With only that many atoms, even a glass has a sizeable peak by chance. They are mostly atoms that are held during the melt, so either film can be less ordered nearer the layer. A cell counts only if a chain of bonds to oxygen joins the silica to the hafnia. By our own rule, a bond is within 1.25 times the sum of two covalent radii, or 3.1 Å for Ag, Cd, Hg, Tl, Pb, Bi and Po. This test wasn't applied to the blank's cells, or to those of the check against measurements. In trials with P alone, no chain of bonds joined the silica to the hafnia in 3 of 16 cells. The shift of such a cell is that of two separate faces with the oxide between them, and not of a bonded gate stack.", "check_against_measurements": "This method missed its check: for six elements, differences between mean shifts were 0.32 V off, where 0.25 was allowed and predicting no change gives 0.44. That supports a large change's direction, and not its size. The other quantities are unchecked. No measured shift was compared for Nb. No measured shift was compared for P.", "limits": "There is no silicon channel, gate metal or fixed charge, and the layer was put at the interface by hand. The potentials have no explicit long-range electrostatics. PET-MAD's energies favour large dipoles more than r²SCAN's do, so it probably exaggerates differences between layers. The slab's free faces can set its gap. The melt's height is fixed by an assumed volume for each oxide, which the added thickness mostly repeats.", "zero_of_the_shifts": "The blank only adds HfO₂ to HfO₂, which should shift nothing, yet its vacuum step lies 0.26 ± 0.05 V from that of the stack with no layer, for an unknown cause. So the zero of these shifts is unsure by about that much, and those from the blank were mostly more negative than the measured ones.", "threshold_shift_of_all_cells_V": {"mean": -0.595, "standard_error": 0.086, "cells": 114, "mean_from_the_stack_with_no_layer": -0.318}, "r2SCAN": {"vacuum_step_hafnia_less_silica_eV": -1.452, "slab_gap_eV": 3.685, "highest_filled_state_shares": {"O": 0.94, "Si": 0.0, "Hf": 0.02, "Nb": 0.01, "P": 0.04}, "lowest_empty_state_shares": {"O": 0.3, "Si": 0.0, "Hf": 0.03, "Nb": 0.66, "P": 0.01}, "threshold_shift_V": -0.048, "largest_force_left_eV_per_angstrom": 0.104, "dopants": {"Nb": {"effective_coordination_number": 4.37, "oxygen_bond_angstrom": 1.917, "share_of_its_oxygens_on_Si": 0.11, "share_of_its_oxygens_on_Hf": 0.33}, "P": {"effective_coordination_number": 3.89, "oxygen_bond_angstrom": 1.536, "share_of_its_oxygens_on_Si": 0.26, "share_of_its_oxygens_on_Hf": 0.48}}, "strongest_Bragg_peak_of_the_outermost": {"Hf": 1.0, "Si": 0.39}, "fewest_bonds_to_cut_to_part_the_films": 6, "Si_O_Si_bridges": 44, "oxygens_on_one_Si": 8, "O_O_bonds": 0}, "structure_from_the_learned_potentials": {"cell_angstrom": [10.5, 10.5, 30.0], "elements": "O Si O O O O Si O O O Si O O O Si O O Si O Si O Si O O O Si O Si Si O Si Si O O O O Si O O O O O Si O O O O O Si Si Si Si O O O O O O O O Si O O Si Si Si O O Si O Si O O Hf O Hf Hf Hf Hf O Hf O Hf Hf O O Hf O Hf O Hf O Hf O O Hf O O O Hf O Hf O O O O O O O O O O Hf O O O O O O O O O O O Hf Hf Hf O Hf O O Hf O O O O Hf O Hf O Hf O O O O O O O O Nb O O O O P O O O P O O P P O P O P O O O Nb O", "tags": "0101000010011010010001010111010000100011110111101101010110111110100100111122112212211212121122221111122122211221212221111222122111121211122221211111111111111111111111111111", "positions_angstrom": [[2.121, 7.28, 5.108], [6.537, 8.45, 9.803], [10.264, 1.556, 7.843], [4.088, 2.696, 13.952], [2.691, 8.242, 7.597], [8.355, 8.876, 6.662], [4.831, 10.38, 5.992], [0.05, 10.174, 5.882], [8.026, 9.973, 12.104], [6.27, 8.581, 8.23], [0.687, 0.964, 6.619], [10.282, 8.402, 11.365], [1.511, 2.434, 9.71], [10.127, 7.461, 5.479], [0.68, 7.107, 11.068], [0.096, 8.623, 7.895], [5.405, 4.219, 6.258], [5.39, 5.702, 10.097], [1.073, 3.748, 7.448], [0.381, 2.865, 8.602], [3.674, 9.359, 5.413], [9.69, 4.377, 10.807], [3.021, 3.514, 5.585], [8.125, 8.762, 9.873], [0.8, 4.905, 5.124], [4.09, 4.239, 14.622], [6.754, 3.227, 13.123], [6.946, 3.458, 11.513], [0.868, 6.426, 5.692], [5.747, 4.24, 10.769], [1.425, 3.586, 5.872], [3.498, 0.993, 8.214], [4.831, 1.484, 5.518], [4.603, 10.494, 7.584], [7.325, 1.968, 10.93], [6.742, 6.724, 6.501], [9.913, 8.779, 6.433], [4.023, 2.496, 7.816], [3.504, 0.57, 9.79], [2.48, 4.333, 11.2], [9.6, 0.443, 10.636], [8.199, 4.441, 11.343], [6.857, 8.356, 6.744], [4.093, 6.217, 10.935], [0.114, 3.359, 11.671], [10.225, 5.873, 10.756], [6.434, 6.916, 10.33], [1.055, 6.288, 7.31], [3.008, 5.645, 11.986], [7.829, 2.385, 14.017], [1.317, 7.613, 8.2], [9.09, 9.388, 10.979], [0.813, 2.128, 5.469], [2.153, 2.139, 16.793], [2.126, 0.716, 7.362], [4.544, 1.014, 12.139], [2.253, 1.978, 12.331], [6.137, 9.443, 5.748], [8.903, 1.748, 13.004], [1.555, 7.38, 9.746], [4.16, 10.244, 11.044], [9.723, 3.741, 9.307], [3.547, 5.137, 13.416], [5.452, 5.758, 6.871], [8.433, 1.004, 11.652], [3.242, 7.932, 6.08], [4.287, 6.706, 6.264], [5.49, 9.439, 10.582], [4.372, 2.923, 6.273], [5.309, 5.519, 8.478], [1.61, 2.997, 11.225], [10.053, 4.995, 13.68], [4.311, 4.386, 21.194], [6.635, 5.462, 16.637], [2.483, 3.516, 22.871], [4.233, 4.93, 23.357], [2.094, 7.587, 21.084], [9.418, 5.966, 19.907], [4.233, 10.177, 23.37], [5.987, 6.042, 23.076], [5.414, 8.96, 20.665], [9.482, 3.512, 22.875], [0.733, 4.927, 23.357], [2.477, 0.331, 20.407], [0.217, 7.498, 20.464], [2.483, 0.79, 23.074], [9.929, 2.858, 20.846], [4.232, 8.803, 24.842], [2.197, 0.127, 17.066], [7.729, 3.555, 24.83], [5.253, 0.668, 17.736], [4.654, 2.586, 17.102], [9.484, 2.261, 24.459], [2.482, 8.764, 22.887], [4.23, 3.558, 24.828], [0.734, 10.176, 23.37], [7.918, 2.243, 21.173], [3.33, 8.733, 20.155], [9.446, 3.981, 19.405], [10.043, 9.296, 19.604], [3.464, 7.639, 14.219], [7.735, 4.928, 23.36], [0.733, 6.362, 24.888], [8.372, 7.897, 19.65], [4.234, 1.119, 24.887], [5.98, 3.518, 22.873], [5.981, 8.765, 22.887], [7.273, 10.254, 21.066], [7.862, 5.285, 21.133], [0.734, 1.118, 24.889], [0.736, 3.556, 24.828], [1.856, 9.035, 15.853], [2.483, 7.509, 24.466], [0.571, 4.691, 21.216], [7.739, 6.362, 24.89], [9.483, 0.785, 23.079], [5.985, 0.79, 23.076], [6.224, 4.84, 18.491], [10.138, 4.801, 16.244], [2.593, 6.013, 20.15], [0.852, 9.893, 21.244], [9.484, 6.04, 23.072], [9.481, 8.761, 22.885], [4.233, 6.363, 24.886], [5.996, 5.174, 20.389], [7.732, 10.175, 23.372], [5.984, 2.266, 24.458], [9.371, 9.148, 17.64], [2.479, 4.095, 20.45], [3.522, 0.819, 18.797], [1.398, 2.181, 20.508], [2.484, 2.266, 24.456], [4.288, 0.058, 21.341], [2.482, 6.042, 23.072], [2.934, 3.83, 18.47], [0.263, 0.413, 16.138], [7.464, 8.443, 17.873], [7.734, 1.116, 24.892], [9.485, 7.508, 24.466], [0.733, 8.803, 24.842], [5.985, 7.511, 24.468], [5.516, 7.026, 20.472], [7.728, 8.802, 24.844], [6.286, 7.307, 16.805], [10.26, 7.252, 16.058], [1.796, 6.735, 12.199], [3.097, 4.202, 15.943], [9.196, 0.733, 19.833], [5.988, 9.551, 14.282], [2.494, 8.971, 13.817], [3.027, 0.466, 14.128], [3.108, 9.401, 11.928], [0.526, 8.965, 13.8], [5.927, 9.395, 18.828], [7.699, 1.033, 20.276], [6.78, 1.358, 19.126], [1.276, 9.98, 18.772], [5.481, 4.68, 15.228], [7.044, 10.156, 15.082], [8.652, 3.294, 15.074], [0.406, 6.097, 18.278], [9.257, 4.748, 14.872], [3.224, 3.16, 17.125], [4.071, 10.299, 16.53], [10.035, 6.149, 17.058], [7.093, 1.247, 14.882], [3.493, 1.522, 13.164], [6.861, 10.149, 16.658], [8.582, 6.203, 17.704], [8.48, 9.582, 14.934], [10.344, 9.264, 15.562], [8.066, 5.653, 15.167]]}, "structure_after_r2SCAN": {"cell_angstrom": [10.5, 10.5, 30.0], "elements": "O Si O O O O Si O O O Si O O O Si O O Si O Si O Si O O O Si O Si Si O Si Si O O O O Si O O O O O Si O O O O O Si Si Si Si O O O O O O O O Si O O Si Si Si O O Si O Si O O Hf O Hf Hf Hf Hf O Hf O Hf Hf O O Hf O Hf O Hf O Hf O O Hf O O O Hf O Hf O O O O O O O O O O Hf O O O O O O O O O O O Hf Hf Hf O Hf O O Hf O O O O Hf O Hf O Hf O O O O O O O O Nb O O O O P O O O P O O P P O P O P O O O Nb O", "tags": "0101000010011010010001010111010000100011110111101101010110111110100100111122112212211212121122221111122122211221212221111222122111121211122221211111111111111111111111111111", "positions_angstrom": [[2.121, 7.28, 5.108], [6.538, 8.537, 9.808], [10.264, 1.556, 7.843], [4.123, 2.898, 13.929], [2.691, 8.242, 7.597], [8.355, 8.876, 6.662], [4.831, 10.38, 5.992], [0.05, 10.174, 5.882], [8.044, 10.114, 12.132], [6.27, 8.581, 8.23], [0.687, 0.964, 6.619], [10.272, 8.52, 11.368], [1.496, 2.482, 9.735], [10.127, 7.461, 5.479], [0.659, 7.216, 11.06], [0.096, 8.623, 7.895], [5.405, 4.219, 6.258], [5.377, 5.8, 10.078], [1.073, 3.748, 7.448], [0.381, 2.865, 8.602], [3.674, 9.359, 5.413], [9.693, 4.489, 10.738], [3.021, 3.514, 5.585], [8.116, 8.886, 9.895], [0.8, 4.905, 5.124], [4.14, 4.473, 14.556], [6.804, 3.472, 13.112], [6.949, 3.609, 11.494], [0.868, 6.426, 5.692], [5.71, 4.357, 10.794], [1.425, 3.586, 5.872], [3.498, 0.993, 8.214], [4.831, 1.484, 5.518], [4.603, 10.494, 7.584], [7.318, 2.096, 10.965], [6.742, 6.724, 6.501], [9.913, 8.779, 6.433], [4.023, 2.496, 7.816], [3.502, 0.616, 9.797], [2.464, 4.471, 11.139], [9.602, 0.579, 10.652], [8.193, 4.58, 11.24], [6.857, 8.356, 6.744], [4.055, 6.362, 10.834], [0.11, 3.516, 11.661], [10.21, 5.993, 10.68], [6.427, 7.004, 10.332], [1.055, 6.288, 7.31], [2.998, 5.789, 11.911], [7.873, 2.636, 14.006], [1.317, 7.613, 8.2], [9.088, 9.524, 10.992], [0.813, 2.128, 5.469], [2.142, 2.504, 16.767], [2.126, 0.716, 7.362], [4.554, 1.179, 12.126], [2.274, 2.161, 12.332], [6.137, 9.443, 5.748], [8.923, 1.921, 13.013], [1.559, 7.467, 9.752], [4.191, 10.36, 11.073], [9.728, 3.78, 9.273], [3.628, 5.332, 13.315], [5.452, 5.758, 6.871], [8.442, 1.144, 11.68], [3.242, 7.932, 6.08], [4.287, 6.706, 6.264], [5.522, 9.562, 10.59], [4.372, 2.923, 6.273], [5.309, 5.519, 8.478], [1.601, 3.134, 11.212], [10.091, 5.228, 13.688], [4.214, 4.844, 21.12], [6.621, 5.812, 16.589], [2.391, 4.027, 22.804], [4.142, 5.441, 23.29], [2.041, 8.046, 21.042], [9.382, 6.381, 19.9], [4.141, 10.688, 23.303], [5.896, 6.553, 23.01], [5.348, 9.4, 20.613], [9.39, 4.023, 22.808], [0.641, 5.438, 23.29], [2.407, 0.794, 20.328], [0.182, 7.954, 20.391], [2.391, 1.301, 23.007], [9.851, 3.3, 20.794], [4.14, 9.314, 24.775], [2.193, 0.484, 17.004], [7.637, 4.066, 24.763], [5.238, 1.032, 17.679], [4.64, 2.959, 17.077], [9.392, 2.772, 24.392], [2.391, 9.275, 22.82], [4.138, 4.069, 24.761], [0.642, 10.686, 23.303], [7.837, 2.694, 21.112], [3.28, 9.172, 20.118], [9.337, 4.392, 19.36], [9.993, 9.731, 19.556], [3.379, 7.794, 14.298], [7.643, 5.439, 23.293], [0.641, 6.873, 24.821], [8.325, 8.314, 19.62], [4.142, 1.63, 24.82], [5.888, 4.028, 22.806], [5.889, 9.276, 22.82], [7.201, 10.718, 21.012], [7.785, 5.745, 21.089], [0.642, 1.629, 24.822], [0.644, 4.067, 24.761], [1.841, 9.314, 15.885], [2.392, 8.02, 24.399], [0.46, 5.17, 21.138], [7.647, 6.872, 24.824], [9.391, 1.296, 23.012], [5.894, 1.301, 23.01], [6.184, 5.263, 18.46], [10.117, 5.098, 16.266], [2.516, 6.479, 20.099], [0.776, 10.38, 21.181], [9.393, 6.551, 23.006], [9.39, 9.272, 22.818], [4.141, 6.874, 24.819], [5.924, 5.601, 20.342], [7.64, 10.686, 23.305], [5.892, 2.777, 24.39], [9.353, 9.505, 17.59], [2.402, 4.567, 20.351], [3.505, 1.177, 18.724], [1.341, 2.653, 20.427], [2.392, 2.777, 24.389], [4.206, 0.52, 21.277], [2.39, 6.553, 23.005], [2.917, 4.252, 18.39], [0.29, 0.733, 16.035], [7.433, 8.79, 17.825], [7.642, 1.627, 24.825], [9.393, 8.019, 24.399], [0.642, 9.314, 24.775], [5.893, 8.022, 24.401], [5.457, 7.46, 20.418], [7.637, 9.313, 24.777], [6.278, 7.658, 16.72], [10.266, 7.548, 16.047], [1.774, 6.843, 12.184], [3.107, 4.524, 15.848], [9.142, 1.176, 19.787], [5.99, 9.828, 14.251], [2.493, 9.169, 13.86], [3.044, 0.672, 14.129], [3.165, 9.522, 11.986], [0.535, 9.194, 13.796], [5.908, 9.78, 18.782], [7.645, 1.481, 20.213], [6.749, 1.787, 19.043], [1.231, 10.408, 18.724], [5.521, 4.918, 15.189], [7.038, 10.441, 15.052], [8.693, 3.545, 15.064], [0.366, 6.416, 18.283], [9.277, 5.009, 14.872], [3.212, 3.535, 17.071], [4.071, 10.667, 16.464], [10.008, 6.462, 17.054], [7.087, 1.528, 14.862], [3.518, 1.714, 13.156], [6.843, 10.464, 16.622], [8.545, 6.56, 17.667], [8.475, 9.867, 14.924], [10.351, 9.557, 15.545], [8.079, 5.913, 15.132]]}, "notes_on_the_results": {"note": "This is one small cell. Its step scatters from cell to cell by 0.6 to 1.2 V, depending on the layer, so only the mean of many is a prediction. A state's shares are as the DFT code divides it among the atoms, and another division would give other shares. In 30 of the 114 cells in the mean, cutting 3 bonds or fewer would part the two films. The other 84 have a mean shift of −0.62 ± 0.10 V."}, "run_times": ["melt and quench of 2 cells with the learned potential PET-MAD, 64 runs (172 atoms): 2,128 to 6,033 s each on 4 vCPUs (AMD EPYC, Intel Xeon).", "r²SCAN relaxation, 127 runs (172 atoms): 105 to 955 s each on 16 vCPUs (AMD EPYC, Intel Xeon).", "HSE06 single point, 3 runs (172 atoms): 422 to 523 s each on 16 vCPUs (AMD EPYC, Intel Xeon)."]}